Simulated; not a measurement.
{"formula": "BaZn3(CO3)4", "space_group": "R32", "property": "effective masses", "method": {"name": "r²SCAN without spin–orbit coupling or phonons, as the bare bands' conductivity masses, averaged over each edge's carriers at 300 K", "program": "The DFT code and BoltzTraP2 26.3.1", "known_error": "We have no test on bands as narrow as its holes', whose masses depend strongly on the functional, and whose real carriers often hop as small polarons, while in our tests the electrons' masses of 12 semiconductors were 8% off HSE06's."}, "notes": ["A carrier's mass is the harmonic mean over directions.", "The distance to the next band is the least at one k-point, among the states within 0.1 eV of the edge.", "Coordinates of k are in the reciprocal axes of the conventional cell.", "The remaining notes are on the crystal's structure and ground state.", "The gap in r²SCAN is typically 20 to 30% too narrow, by our tests."], "values": {"electron_mass_mₑ": 1.0, "electron_masses_by_direction_mₑ": {"in the ab plane": 0.78, "along c": 2.8}, "electron_density_of_states_mass_mₑ": 1.8, "effective_density_of_conduction_states_at_300_K_per_cm3": 6.1e+19, "conduction_bottom_at": "near k = (0, 0, 0.64)", "distance_to_the_next_conduction_band_eV": 0.67, "hole_mass_mₑ": 3.5, "hole_masses_by_direction_mₑ": {"in the ab plane": 2.7, "along c": 8.7}, "hole_density_of_states_mass_mₑ": 3.6, "effective_density_of_valence_states_at_300_K_per_cm3": 1.7e+20, "valence_top_at": "zone-boundary point k = (0, 1, 0.5)", "distance_to_the_next_valence_band_eV": 0.39}, "structure": {"cell": {"a": 9.662, "c": 8.147}, "sites": [["Ba", "3a", 0, 0, 0], ["Zn", "9d", 0.5454, 0, 0], ["C", "3b", 0, 0, 0.5], ["C", "9e", 0.4519, 0, 0.5], ["O", "9e", 0.5874, 0, 0.5], ["O", "9e", 0.8661, 0, 0.5], ["O", "18f", 0.0093, 0.2131, 0.1995]], "relaxed_in": "r²SCAN", "starting_structure": "a calculated one from the Alexandria database"}, "ground_state": {"method": "r²SCAN", "program": "dft", "energy_above_hull_meV_per_atom": 55, "magnetic_order": "none"}, "run_times": {"this_property": ["r²SCAN single point with band energies, 2 runs (20 atoms, 54 k-points): 11 s (bands at 1 k-point) and 24 s (bands at 40 k-points) on 4 vCPUs (AMD EPYC).", "r²SCAN single point with band energies, 4 runs (20 atoms, 54 k-points): from 16 s (bands at 142 k-points) to 33 s (bands at 229 k-points) on 16 vCPUs (AMD EPYC), summing to 1.7 min.", "BoltzTraP2, band interpolation and Boltzmann transport (20 atoms, 4 bands, 371 irreducible k-points): 5 s on 4 vCPUs (AMD EPYC).", "Together these used 29 vCPU-minutes."]}}